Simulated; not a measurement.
{"formula": "BaMn3As3", "space_group": "P6_3/m", "property": "magnetic ground state among collinear orders", "method": {"name": "r²SCAN", "program": "dft", "known_error": "On metals of V to Ni other than oxides and halides in our tests, it told rightly whether a magnet has a net moment or is an antiferromagnet in 82 of 96, made strong magnets' net moments 14% too large on average, and gave moments to 13 of 22 that have no magnetic order. Its competing phases and elements may have used any of our builds. Put on one zero, their energies agreed within 0.13 meV per atom in nine of ten, but about one magnetic run in fifty ended in another state."}, "notes": ["The moments are spins alone, and a site's is that within a sphere whose radius is about 0.4 of its atom's shortest bond.", "Plain r²SCAN's moments in the antiferromagnetic metals that we tested were about right where the measured ones are large, but 1 to 2 μB too high where those are about 2 μB or less. Plain r²SCAN also gives moments, small or large, to many metals that have no magnetic order.", "r²SCAN's large moments on Mn made several metals' volumes over 5% too large in our tests."], "caution": "Some of these results are doubtful; see the notes after them.", "structure": {"cell": {"a": 8.919, "c": 4.495}, "sites": [["Ba", "2c", "1/3", "2/3", 0.25], ["Mn", "6h", 0.0397, 0.2024, 0.25], ["As", "6h", 0.3493, 0.2814, 0.25]], "relaxed_in": "r²SCAN", "starting_structure": "a calculated one from the Alexandria database"}, "values": {"magnetic_order": "antiferromagnetic", "kind_of_order_is_decided_in_this_method": true, "net_moment_μB_per_formula_unit": 0.0, "site_moments_μB": {"Mn": [3.43, -3.43]}, "list_of_orders": [{"order": "the ground state's order (spins opposed in all of the Mn–Mn pairs at 2.90 Å and all at 5.96 Å)", "energy_meV_per_magnetic_atom": -75}, {"order": "spins opposed in all of the Mn–Mn pairs at 2.90 Å and 1/3 at 5.96 Å", "energy_meV_per_magnetic_atom": -74}, {"order": "spins opposed in 2/3 of the Mn–Mn pairs at 2.90 Å and 2/3 at 5.96 Å", "energy_meV_per_magnetic_atom": -39}, {"order": "spins opposed in 2/3 of the Mn–Mn pairs at 2.90 Å and none at 5.96 Å", "energy_meV_per_magnetic_atom": -39}, {"order": "parallel spins", "energy_meV_per_magnetic_atom": 0}]}, "ground_state": {"method": "r²SCAN", "program": "dft", "energy_above_hull_meV_per_atom": 108}, "notes_on_the_results": {"notes": ["By their coarse meshes of k-points, the list's energies can be several meV off.", "Spins are opposed in all of the Mn–Mn pairs at 2.79 Å and in none at 2.87 Å. The spins form alternating (001) layers, 2.2 Å apart.", "This is the lowest state found from 18 collinear starts. The list's distances and energies, per Mn, are from rougher runs with fewer k-points, on the structure relaxed from parallel spins. With the two compared states relaxed and with the full k-points, this state lies 118 meV per Mn below parallel spins. The list leaves out further states, from −30 up.", "The ground state's bands, in r²SCAN, touch or overlap only slightly, and that functional can close a real gap."]}}